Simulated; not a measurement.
{"formula": "FrRbI2", "space_group": "R-3m", "property": "electric field gradients and quadrupole couplings", "method": {"name": "r²SCAN+rVV10", "program": "dft", "known_error": "In our tests on 74 crystals, 83 quadrupole couplings of various elements lay typically 10% from the measured ones, and within 25% four times in five, though small ones can be far off."}, "notes": ["The gradients are for atoms at rest. Vzz is the tensor's principal value of largest size. A coupling is the size of eQVzz/h, for the isotope's tabulated quadrupole moment Q (Stone, IAEA, INDC(NDS)-0833, 2021).", "Spin–orbit coupling is left out, which can move the gradients at and beside I. In our tests it moved some heavy elements' by next to nothing, and Bi's in Bi₂Se₃ by over half.", "We haven't compared a gradient at Fr with measurement, so the known error doesn't cover it.", "The remaining notes are on the crystal's structure and ground state.", "Nearly all the compounds of Fr from which the hull is built are copies of like elements' compounds, so a missing competing phase is likelier than usual.", "The gap of a halide in r²SCAN+rVV10 is typically 25 to 35% too narrow, by our tests.", "With spin–orbit coupling a gap in r²SCAN+rVV10 is usually too narrow, so it needn't be nearer the real one than the gap without."], "values": {"sites": {"Fr": {"Vzz_1e21_V_per_m2": -5.88, "asymmetry": 0.0}, "Rb": {"Vzz_1e21_V_per_m2": 0.79, "asymmetry": 0.0, "isotope": "87Rb", "quadrupole_coupling_size_MHz": 2.56, "highest_NQR_line_MHz": 1.28}, "I": {"Vzz_1e21_V_per_m2": 0.055, "asymmetry": 0.0, "Vzz_axis": "along c", "isotope": "127I", "quadrupole_coupling_size_MHz": 0.921, "highest_NQR_line_MHz": 0.276}}}, "structure": {"cell": {"a": 5.316, "c": 26.447}, "sites": [["Fr", "3a", 0, 0, 0], ["Rb", "3b", 0, 0, 0.5], ["I", "6c", 0, 0, 0.243]], "relaxed_in": "r²SCAN+rVV10", "starting_structure": "a guess, made by putting other elements into another crystal's structure, with its cell estimated from like compounds, by learned potentials and a fit to DFT's volumes"}, "ground_state": {"method": "r²SCAN+rVV10", "program": "dft", "energy_above_hull_meV_per_atom": 32, "magnetic_order": "none"}, "notes_on_the_results": {"notes": ["By Löwdin's projections, I's p orbital along the axis of Vzz holds 1.92 electrons, and the two across it 1.92 each on average. These counts move charge from anions to cations, so they compare only between sites with like neighbours, and to about 0.03 electron. In our tests an imbalance of under 0.2 electron followed the gradient poorly."]}, "run_times": {"this_property": ["r²SCAN+rVV10 single point with electric field gradients (4 atoms, 196 k-points): 24 s on 4 vCPUs (Intel Xeon).", "r²SCAN+rVV10 single point (4 atoms, 196 k-points): 26 s on 4 vCPUs (Intel Xeon).", "Together these used 3.3 vCPU-minutes."]}}